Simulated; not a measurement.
{"formula": "Sc2OsTl", "space_group": "P4/mmm", "property": "Bader charges", "method": {"name": "r²SCAN, with Bader's analysis of the density", "program": "our DFT code", "known_error": "In our tests on over 100 crystals, our DFT code's and VASP's mean charges of an element differed by 0.01 e in the median, and by about 0.3 e at most, in perchlorates, where our DFT code's match a calculation with all the electrons."}, "notes": ["A Bader charge is not an oxidation state: in a salt it's usually smaller, and in an alloy it also counts how the atoms share the space.", "Our own script averages the atoms' charges, and gives any maximum of the density on a bond between two like atoms of a non-metal or metalloid to those atoms.", "Electrons between the atoms, as in an electride, count as an atom's unless the density has a maximum there.", "The values leave out spin–orbit coupling."], "structure": {"cell": {"a": 3.289, "c": 7.295}, "sites": [["Sc", "2g", 0, 0, 0.2086], ["Os", "1c", 0.5, 0.5, 0], ["Tl", "1d", 0.5, 0.5, 0.5]], "relaxed_in": "r²SCAN", "starting_structure": "a calculated one, made by putting other elements into a structure from the Materials Project or the Crystallography Open Database and relaxing it with the learned potential PET-OMat"}, "values": {"mean_charges_e": {"Sc": 1.52, "Os": -2.05, "Tl": -0.99}, "mean_basin_volumes_Å3": {"Sc": 11.1, "Os": 27.1, "Tl": 29.7}}, "ground_state": {"method": "r²SCAN", "program": "our DFT code", "energy_above_hull_meV_per_atom": 0, "magnetic_order": "none"}, "run_times": {"this_property": ["Our DFT code, r²SCAN single point with Bader charges (4 atoms, 2,700 k-points): 28 s on 4 vCPUs (Intel Xeon)."]}}